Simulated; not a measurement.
{"formula": "CuFeS2", "space_group": "I-42d", "property": "relaxed structure and ground state", "method": {"name": "r²SCAN+rVV10", "program": "dft", "in_general": "The crystal is relaxed with density functional theory in a plane-wave PAW code, using r²SCAN+rVV10, with spin. That is r²SCAN, a meta-GGA functional, with the nonlocal rVV10 term for dispersion forces. DFT starts from a learned potential's guess (PET-MAD or PET-OMat) where that lies near the starting structure, and from the starting structure too where the guess goes far. A few collinear magnetic orders are tried wherever a moment survives, and the relaxation keeps the starting symmetry unless such an order lowers it. All this is at 0 K, for perfectly ordered crystals, without zero-point energy, spin–orbit coupling or a Hubbard U."}, "structure": {"cell": {"a": 5.242, "c": 10.348}, "sites": [["Cu", "4a", 0, 0, 0], ["Fe", "4b", 0, 0, 0.5], ["S", "8d", 0.2543, 0.25, 0.125]], "relaxed_in": "r²SCAN+rVV10", "starting_structure": "a measured one from the Crystallography Open Database", "before_relaxation": {"space_group": "I-42d", "cell": {"a": 5.289, "c": 10.422}, "sites": [["Cu", "4a", 0, 0, 0], ["Fe", "4b", 0, 0, 0.5], ["S", "8d", 0.2574, 0.25, 0.125]]}}, "values": {"volume_Å3_per_atom": 17.77, "density_g_per_cm3": 4.29, "formation_energy_eV_per_atom": -0.529, "cohesive_energy_eV_per_atom": 4.33, "band_gap_eV": 0.47, "least_direct_gap_eV": 0.7, "magnetic_order": "antiferromagnetic", "net_spin_moment_μB_per_formula_unit": 0.0, "largest_atomic_spin_moment_μB": 3.34}, "measured": ["Measured at an unlisted temperature: a = 5.289 Å and c = 10.422 Å (Elliot, Acta Crystallographica B, 2010; COD 2104742). The relaxed volume is 2.5% smaller. In the measured cell, the relaxed fractional coordinates put every atom within 0.02 Å of its measured place."], "notes_on_the_results": {"notes": ["Relaxed CuFeS₂: space group I-42d, 8 atoms in the primitive cell, 17.77 Å³ per atom, 4.29 g/cm³", "Neighbours: Cu has 4 S at 2.27 Å [CuS₄ tetrahedron]. Fe has 4 S at 2.25 Å [FeS₄ tetrahedron]. S has 2 Fe at 2.25 Å and 2 Cu at 2.27 Å. The shortest Cu–Cu distance is 3.68 Å, Cu–Fe 3.68 Å and Fe–Fe 3.68 Å.", "Formation energy: −0.529 eV per atom, from fcc Cu (space group Fm-3m), ferromagnetic bcc Fe (space group Im-3m) and orthorhombic S₈ (space group Fddd).", "Magnetism: antiferromagnetic, with no net moment. Spins are opposed in all of the Fe–Fe pairs at 3.68 Å and in none at 5.24 Å. The spins form alternating (001) layers, 2.6 Å apart. The moments within atomic spheres, whose radii are about 0.4 of each atom's shortest bond and so grow with it, are Fe ±3.34 μB.", "This is the lowest state found from 11 collinear starts. On the structure relaxed from parallel spins, rougher runs with fewer k-points give the states these energies in meV per Fe, by the share of Fe–Fe pairs that are opposed: this order (all at 3.71 Å and none at 5.26 Å), −374; 3/4 at 3.71 Å and half at 5.26 Å, −305; half at 3.71 Å and none at 5.26 Å, −202; half at 3.71 Å and all at 5.26 Å, −193; parallel, 0. With each relaxed and with the full k-points, this state lies 400 meV per Fe below parallel spins. The list leaves out further states, from −121 up. In the list, the state at 0 is a metal.", "Band gap (r²SCAN+rVV10): 0.47 eV, indirect, from the zone-boundary point k = (0.5, 0.5, 0) to the zone-boundary point k = (0, 0, 1). The least direct gap is 0.70 eV, at the zone-boundary point k = (0.5, 0.5, 0). Here k is in the reciprocal axes of the conventional cell."]}, "run_times": {"this_calculation": ["r²SCAN+rVV10 single point, 12 runs (8 atoms): from 8 s (245 k-points, light settings) to 47 s (245 k-points, spin-polarised) on 4 vCPUs (AMD EPYC), summing to 4.3 min.", "r²SCAN+rVV10 single point, 5 runs (spin-polarised): from 14 s (16 atoms, 128 k-points, light settings) to 69 s (8 atoms, 600 k-points) on 16 vCPUs, summing to 3.4 min.", "r²SCAN+rVV10 relaxation, 4 runs (spin-polarised): from 70 s (8 atoms, 245 k-points, 6 steps) to 2.1 min (8 atoms, 128 k-points, 9 steps) on 16 vCPUs, summing to 6.2 min.", "r²SCAN+rVV10 single point with band energies (8 atoms, 245 k-points, bands at 127 k-points, spin-polarised): 39 s on 16 vCPUs (Intel Xeon).", "r²SCAN+rVV10 single point with band energies (8 atoms, 245 k-points, bands at 8 k-points, spin-polarised): 87 s on 4 vCPUs (Intel Xeon).", "Together these used 3.1 vCPU-hours."]}}